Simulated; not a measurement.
{"formula": "RbPbMoF6", "space_group": "Imma", "property": "band gap", "method": {"name": "HSE06, without phonons or spin–orbit coupling", "program": "dft", "known_error": "In our one test on a magnet of a 4d or 5d metal HSE06's gap was about 2 eV wider than the measured one, and in 44 magnetic insulators of 3d metals it missed by 0.7 eV on average."}, "notes": ["Spin–orbit coupling, which is left out, may narrow this gap.", "In our tests on 186 insulators with lead, it took 0.3 eV off the gap in the median, and up to 1.4.", "Excitations within a partly filled d shell can absorb light far below this gap.", "An atomic sphere holds only a third to three quarters of a 4d or 5d ion's spin.", "Coordinates of k are in the reciprocal axes of the conventional cell.", "The remaining notes are on the crystal's structure and ground state.", "The gap in r²SCAN+U may be too narrow, but a U on Mo or W can also open a gap in a crystal that is really a metal.", "r²SCAN+U can choose the wrong magnetic order, or give one to a crystal that really has none."], "caution": "The crystal's structure or ground state is in some doubt; see the notes after the results.", "values": {"band_gap_eV": 3.22, "gap_type": "direct", "valence_top_at": "zone-boundary point k = (0, 0, 1)", "conduction_bottom_at": "zone-boundary point k = (0, 0, 1)", "least_direct_gap_eV": 3.22, "band_gap_with_spin_orbit_eV": null, "sizes_of_the_largest_moments_within_atomic_spheres_μB": {"Mo": 1.71}}, "structure": {"cell": {"a": 7.669, "b": 7.992, "c": 10.776}, "sites": [["Rb", "4e", 0, 0.25, 0.5943], ["Pb", "4a", 0, 0, 0], ["Mo", "4c", 0.25, 0.25, 0.25], ["F", "4e", 0, 0.25, 0.1755], ["F", "4e", 0, 0.25, 0.8762], ["F", "16j", 0.2148, 0.071, 0.3833]], "relaxed_in": "r²SCAN+U (U = 2.7 eV on Mo)", "starting_structure": "a calculated one from the Alexandria database"}, "ground_state": {"method": "r²SCAN+U", "program": "dft", "energy_above_hull_meV_per_atom": 31, "band_gap_eV": 3.14, "band_gap_with_spin_orbit_eV": 2.9, "magnetic_order": "ferromagnetic", "kind_of_order_is_decided_in_this_method": false}, "notes_on_the_results": {"notes": ["Both edges belong to the majority spin.", "The valence bands are as high at Γ, to within 0.01 eV.", "HSE06 with spin–orbit coupling isn't set up here for magnets. The change that the coupling makes in r²SCAN+U would leave a gap of 2.98 eV, but what it does to this partly filled shell there needn't hold in HSE06.", "The remaining notes are on the crystal's structure and ground state.", "The magnetic order is undecided, since the lowest states are too close to rank with confidence.", "The gap depends on the order: in r²SCAN+U and on the same k-points, another state, with opposed spins and no net moment, has a gap that is 0.11 eV wider."]}, "run_times": {"this_property": ["HSE06 single point with band energies (18 atoms, 16 k-points, bands at 3 k-points, spin-polarised): 39 s on 16 vCPUs (Intel Xeon).", "PBEsol+U single point (18 atoms, 2×2×2 k-mesh, spin-polarised): 11 s on 4 vCPUs (Intel Xeon).", "HSE06 single point (18 atoms, 16 k-points, spin-polarised): 24 s on 16 vCPUs (Intel Xeon).", "Together these used 18 vCPU-minutes."]}}